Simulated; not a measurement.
{"material": "amorphous SiO₂/largely crystalline HfO₂ with an oxide layer of 75% Ge and 25% Pr", "family": "dipole layers between amorphous silica and largely crystalline hafnia", "design": {"dopant": "Ge", "codopant": "Pr", "share": 25}, "added_cations_1e14_per_cm2": {"Ge": 5.44, "Pr": 1.81}, "method": "Learned potentials made this structure. NEP89 quenched the two films, and PET-MAD relaxed them, and then, with every mass set to 25 u, melted the middle of the stack at 5000 K, held it at 3200 K for 4.5 ps, cooled it to 1400 K in 9 ps and then to 100 K, and relaxed it. r²SCAN in our DFT code at 500 eV (PAW, Γ point, dipole correction) then relaxed it for up to 12 steps, towards 0.12 eV/Å. Atoms tagged 0 stayed where the potentials put them, and those tagged 2 moved as one body. The undoped stacks' and crystalline oxides' values were calculated beforehand in our DFT code, with the same PAW files. A threshold shift is the vacuum step of a blank, which is the same stack with a layer of HfO₂, less this stack's. The learned potential is poor for open 4f shells, so it melted La in place of Pr, and only the DFT relaxation tells the two apart. There Pr is trivalent, with its 4f electrons held in the core, so their levels are left out of the gap.", "check_against_measurements": "This method missed its check: for six elements, differences between mean shifts were 0.32 V off, where 0.25 was allowed and predicting no change gives 0.44. That supports a large change's direction, and not its size. The other quantities are unchecked. No measured shift was compared for Ge. No measured shift was compared for Pr.", "limits": "There is no silicon channel, gate metal or fixed charge, and the layer was put at the interface by hand. The potentials have no explicit long-range electrostatics. PET-MAD's energies favour large dipoles more than r²SCAN's do, so it probably exaggerates differences between layers. The slab's free faces can set its gap. The melt's height is fixed by an assumed volume for each oxide, which the added thickness mostly repeats.", "note": "This is one small glass. Its step scatters from glass to glass by 0.6 to 1.2 V, depending on the layer, so only the mean of many is a prediction. A state's shares are as our DFT code divides it among the atoms, and another division would give other shares.", "caution": "Some of these results are doubtful; see the notes after them.", "zero_of_the_shifts": "The blank only adds HfO₂ to HfO₂, which should shift nothing, yet its vacuum step lies 0.26 ± 0.05 V from that of the stack with no layer, for an unknown cause. So the zero of these shifts is unsure by about that much, and those from the blank were mostly more negative than the measured ones. This layer's mean shift is negative from the blank and positive from the stack with no layer, so the calculation doesn't show which way it moves a threshold.", "threshold_shift_of_all_cells_V": {"mean": -0.194, "standard_error": 0.071, "cells": 126, "mean_from_the_stack_with_no_layer": 0.079}, "r2SCAN": {"vacuum_step_hafnia_less_silica_eV": -1.292, "slab_gap_eV": 4.053, "highest_filled_state_shares": {"Si": 0.04, "O": 0.95, "Hf": 0.0, "Ge": 0.0, "Pr": 0.01}, "lowest_empty_state_shares": {"Si": 0.02, "O": 0.53, "Hf": 0.27, "Ge": 0.12, "Pr": 0.06}, "threshold_shift_V": -0.503, "largest_force_left_eV_per_angstrom": 0.083, "dopants": {"Ge": {"effective_coordination_number": 3.96, "oxygen_bond_angstrom": 1.751, "share_of_its_oxygens_on_Si": 0.2, "share_of_its_oxygens_on_Hf": 0.5}, "Pr": {"effective_coordination_number": 6.69, "oxygen_bond_angstrom": 2.449, "share_of_its_oxygens_on_Si": 0.4, "share_of_its_oxygens_on_Hf": 0.47}}, "Si_O_Si_bridges": 43, "oxygens_on_one_Si": 10, "O_O_bonds": 0}, "structure_from_the_learned_potentials": {"cell_angstrom": [10.5, 10.5, 29.0], "elements": "Si O O Si O O Si O O O O O O O O O O O Si Si O Si O O O O Si Si O O Si O O Si Si O Si O Si Si O O O O Si Si O O O O O O O Si Si O O O Si Si Si O O Si O O O Si O O O Si O O O O Hf O O O O Hf O O O O Hf O O O O O O Hf O Hf O O Hf O O O O Hf Hf Hf Hf Hf O Hf Hf Hf Hf O Hf Hf Hf O Hf O O O O Hf O Hf O O O O O O O O O O Hf O O Hf O Hf O O O Ge O Pr Ge O O O O O Ge O O O Ge Pr O O Ge O Ge O O", "tags": "00100110100011011001000010011011101100100111100001101101110010010111010111121121111211222212122221221222112121112122112211122111221212221122211211111111111111111111111", "positions_angstrom": [[9.808, 4.388, 5.946], [6.827, 3.411, 7.74], [8.756, 9.998, 15.878], [0.954, 9.727, 6.394], [6.502, 7.398, 5.398], [4.93, 7.09, 9.84], [3.0, 4.487, 9.089], [2.878, 5.903, 8.302], [8.642, 7.446, 9.728], [0.759, 0.532, 5.408], [5.803, 4.938, 5.95], [9.678, 7.114, 7.402], [5.242, 8.708, 12.02], [7.239, 10.335, 11.176], [9.866, 4.404, 7.561], [2.847, 8.302, 9.034], [0.896, 1.772, 11.115], [4.779, 7.23, 7.235], [6.358, 0.833, 6.382], [10.06, 2.747, 11.378], [8.28, 4.0, 5.552], [10.03, 7.358, 5.838], [0.396, 3.266, 5.454], [7.738, 0.859, 7.28], [5.901, 4.328, 10.386], [0.888, 8.255, 5.712], [6.811, 3.658, 6.144], [9.97, 6.769, 10.408], [1.902, 9.997, 10.903], [4.859, 0.7, 7.098], [0.128, 4.291, 8.938], [2.964, 7.628, 11.536], [4.461, 3.692, 12.692], [3.263, 0.778, 7.532], [5.854, 3.348, 9.062], [3.301, 4.756, 10.66], [3.914, 7.117, 8.578], [10.159, 9.804, 7.416], [7.125, 1.447, 11.121], [6.037, 6.415, 6.593], [4.265, 3.652, 8.559], [4.4, 5.262, 18.303], [6.433, 1.963, 9.738], [1.625, 3.679, 8.881], [4.57, 7.402, 11.415], [0.844, 1.93, 6.258], [7.196, 6.24, 7.752], [6.655, 10.052, 5.401], [10.175, 5.834, 5.272], [3.48, 1.452, 11.787], [0.326, 5.786, 9.496], [2.39, 1.992, 6.822], [0.522, 8.014, 10.579], [2.363, 1.049, 10.687], [7.415, 8.677, 5.795], [9.456, 6.06, 11.708], [9.726, 3.504, 10.002], [3.013, 1.051, 9.174], [9.21, 0.554, 7.927], [8.287, 7.394, 8.17], [4.601, 2.095, 12.822], [6.299, 2.237, 5.537], [8.869, 8.301, 5.15], [2.099, 8.452, 10.462], [10.222, 1.77, 7.458], [8.985, 7.401, 15.529], [6.102, 1.806, 12.308], [4.721, 4.683, 11.476], [7.6, 8.695, 7.437], [9.183, 0.368, 9.503], [2.43, 9.941, 7.062], [9.618, 4.002, 19.22], [6.376, 2.534, 19.681], [2.641, 7.903, 19.808], [6.261, 5.407, 20.081], [6.231, 8.979, 23.838], [4.342, 1.428, 16.318], [2.748, 2.736, 19.651], [2.732, 8.982, 23.84], [4.707, 2.729, 17.83], [0.449, 6.22, 14.102], [9.17, 8.588, 17.254], [7.702, 7.157, 17.622], [4.477, 6.576, 21.836], [0.545, 3.513, 18.58], [8.288, 8.374, 12.546], [4.476, 2.579, 23.412], [9.729, 6.54, 23.797], [0.979, 9.301, 22.027], [2.729, 3.727, 23.85], [9.43, 2.713, 20.17], [6.227, 1.286, 23.783], [10.35, 3.692, 12.659], [2.73, 10.416, 22.306], [0.971, 1.331, 21.827], [6.231, 10.417, 22.31], [4.475, 1.326, 21.826], [4.296, 0.221, 18.185], [9.73, 10.42, 22.313], [9.731, 8.984, 23.845], [9.884, 5.338, 20.196], [4.48, 9.299, 22.021], [7.98, 1.33, 21.831], [4.481, 7.833, 23.416], [0.915, 1.611, 19.795], [8.058, 1.148, 19.61], [0.977, 2.578, 23.417], [6.134, 4.116, 18.398], [6.224, 3.727, 23.84], [2.594, 4.249, 18.27], [7.952, 6.673, 19.608], [8.127, 5.532, 15.999], [7.982, 7.833, 23.417], [4.519, 8.061, 18.008], [6.227, 5.167, 22.316], [2.728, 5.168, 22.322], [4.436, 6.792, 19.65], [6.521, 4.583, 16.515], [0.98, 7.835, 23.422], [9.727, 1.288, 23.787], [1.532, 5.922, 17.976], [6.304, 7.887, 19.814], [6.114, 0.093, 20.105], [9.729, 5.17, 22.323], [7.982, 6.579, 21.835], [1.066, 6.692, 19.723], [9.457, 4.114, 16.201], [9.831, 7.727, 19.119], [7.98, 4.053, 22.03], [7.983, 9.302, 22.024], [2.488, 2.863, 16.639], [2.73, 6.54, 23.793], [9.826, 0.24, 20.204], [2.725, 1.285, 23.778], [0.978, 4.054, 22.035], [6.232, 6.537, 23.787], [5.976, 9.411, 18.426], [0.916, 0.714, 17.966], [4.475, 4.05, 22.025], [7.977, 2.581, 23.417], [9.727, 3.73, 23.849], [4.421, 1.548, 19.71], [2.618, 0.287, 20.187], [0.975, 6.581, 21.839], [0.607, 8.424, 16.381], [0.04, 7.869, 14.722], [8.216, 5.194, 14.04], [9.759, 9.927, 11.618], [7.322, 0.24, 15.319], [5.046, 6.089, 12.196], [2.682, 5.349, 20.212], [10.486, 1.718, 15.473], [4.48, 1.736, 14.377], [8.661, 1.904, 11.654], [1.378, 1.504, 16.45], [8.28, 4.721, 18.555], [8.517, 2.037, 17.814], [0.284, 9.064, 13.537], [9.738, 5.271, 13.231], [2.435, 9.214, 17.888], [2.65, 0.35, 15.997], [7.957, 9.852, 18.419], [6.825, 9.213, 12.512], [6.456, 10.042, 13.993], [9.023, 2.431, 16.184], [7.729, 1.942, 15.091], [6.014, 0.155, 16.515]]}, "structure_after_r2SCAN": {"cell_angstrom": [10.5, 10.5, 29.0], "elements": "Si O O Si O O Si O O O O O O O O O O O Si Si O Si O O O O Si Si O O Si O O Si Si O Si O Si Si O O O O Si Si O O O O O O O Si Si O O O Si Si Si O O Si O O O Si O O O Si O O O O Hf O O O O Hf O O O O Hf O O O O O O Hf O Hf O O Hf O O O O Hf Hf Hf Hf Hf O Hf Hf Hf Hf O Hf Hf Hf O Hf O O O O Hf O Hf O O O O O O O O O O Hf O O Hf O Hf O O O Ge O Pr Ge O O O O O Ge O O O Ge Pr O O Ge O Ge O O", "tags": "00100110100011011001000010011011101100100111100001101101110010010111010111121121111211222212122221221222112121112122112211122111221212221122211211111111111111111111111", "positions_angstrom": [[9.808, 4.388, 5.946], [6.827, 3.411, 7.74], [8.455, 9.735, 15.769], [0.954, 9.727, 6.394], [6.502, 7.398, 5.398], [4.916, 6.984, 9.824], [3.002, 4.49, 9.096], [2.878, 5.903, 8.302], [8.635, 7.429, 9.728], [0.759, 0.532, 5.408], [5.803, 4.938, 5.95], [9.678, 7.114, 7.402], [5.236, 8.707, 11.783], [7.288, 10.323, 11.156], [9.866, 4.404, 7.561], [2.862, 8.309, 9.049], [0.886, 1.734, 11.084], [4.779, 7.23, 7.235], [6.358, 0.833, 6.382], [10.063, 2.715, 11.345], [8.28, 4.0, 5.552], [10.03, 7.358, 5.838], [0.396, 3.266, 5.454], [7.738, 0.859, 7.28], [5.902, 4.324, 10.395], [0.888, 8.255, 5.712], [6.811, 3.658, 6.144], [9.964, 6.765, 10.416], [1.903, 9.982, 10.928], [4.859, 0.7, 7.098], [0.129, 4.293, 8.937], [2.932, 7.58, 11.525], [4.497, 3.662, 12.703], [3.263, 0.778, 7.532], [5.856, 3.351, 9.065], [3.299, 4.733, 10.673], [3.914, 7.117, 8.578], [10.159, 9.804, 7.416], [7.138, 1.431, 11.115], [6.037, 6.415, 6.593], [4.265, 3.652, 8.559], [4.075, 5.025, 18.11], [6.442, 1.967, 9.742], [1.627, 3.682, 8.883], [4.536, 7.355, 11.376], [0.844, 1.93, 6.258], [7.196, 6.24, 7.752], [6.655, 10.052, 5.401], [10.175, 5.834, 5.272], [3.48, 1.468, 11.722], [0.323, 5.788, 9.499], [2.39, 1.992, 6.822], [0.497, 8.034, 10.568], [2.35, 1.029, 10.665], [7.415, 8.677, 5.795], [9.48, 6.054, 11.721], [9.723, 3.487, 9.983], [3.003, 1.029, 9.162], [9.21, 0.554, 7.927], [8.287, 7.394, 8.17], [4.591, 2.058, 12.784], [6.299, 2.237, 5.537], [8.869, 8.301, 5.15], [2.084, 8.443, 10.467], [10.222, 1.77, 7.458], [8.841, 7.152, 15.443], [6.094, 1.742, 12.299], [4.723, 4.665, 11.489], [7.6, 8.695, 7.437], [9.199, 0.372, 9.5], [2.43, 9.941, 7.062], [9.287, 3.717, 19.046], [6.052, 2.268, 19.467], [2.295, 7.599, 19.67], [5.921, 5.129, 19.892], [5.892, 8.677, 23.659], [4.023, 1.189, 16.181], [2.427, 2.451, 19.478], [2.394, 8.679, 23.661], [4.362, 2.519, 17.661], [0.395, 6.084, 14.126], [8.882, 8.345, 17.16], [7.397, 6.911, 17.455], [4.138, 6.274, 21.657], [0.226, 3.235, 18.434], [8.265, 8.351, 12.519], [4.137, 2.276, 23.233], [9.39, 6.238, 23.618], [0.64, 8.998, 21.848], [2.39, 3.424, 23.67], [9.094, 2.442, 20.013], [5.888, 0.983, 23.604], [10.392, 3.647, 12.619], [2.391, 10.114, 22.128], [0.633, 1.028, 21.648], [5.892, 10.114, 22.131], [4.136, 1.023, 21.647], [3.991, 0.002, 18.028], [9.392, 10.118, 22.134], [9.392, 8.681, 23.666], [9.555, 5.042, 20.028], [4.141, 8.996, 21.842], [7.641, 1.027, 21.652], [4.142, 7.53, 23.238], [0.58, 1.36, 19.627], [7.738, 0.878, 19.445], [0.638, 2.276, 23.238], [5.809, 3.876, 18.182], [5.885, 3.425, 23.661], [2.282, 3.976, 18.09], [7.622, 6.398, 19.45], [7.879, 5.307, 15.842], [7.643, 7.53, 23.238], [4.184, 7.827, 17.878], [5.889, 4.864, 22.137], [2.389, 4.865, 22.143], [4.106, 6.526, 19.48], [6.257, 4.355, 16.316], [0.641, 7.532, 23.243], [9.388, 0.985, 23.608], [1.19, 5.623, 17.796], [5.984, 7.614, 19.654], [5.776, -0.174, 19.947], [9.39, 4.868, 22.144], [7.644, 6.276, 21.656], [0.734, 6.386, 19.542], [9.202, 3.88, 16.072], [9.49, 7.445, 19.011], [7.641, 3.75, 21.851], [7.644, 8.999, 21.845], [2.167, 2.572, 16.467], [2.391, 6.237, 23.614], [9.503, -0.036, 20.019], [2.386, 0.983, 23.599], [0.64, 3.751, 21.856], [5.894, 6.234, 23.608], [5.654, 9.153, 18.273], [0.601, 0.482, 17.79], [4.136, 3.747, 21.846], [7.639, 2.278, 23.238], [9.388, 3.427, 23.67], [4.115, 1.311, 19.553], [2.268, -0.012, 19.991], [0.636, 6.279, 21.66], [0.363, 8.27, 16.391], [-0.094, 7.721, 14.705], [8.121, 5.013, 13.884], [9.754, 9.913, 11.639], [7.046, 0.034, 15.235], [5.022, 6.082, 12.213], [2.345, 5.045, 20.027], [10.192, 1.455, 15.281], [4.352, 1.613, 14.297], [8.669, 1.884, 11.656], [1.083, 1.2, 16.251], [7.957, 4.453, 18.385], [8.242, 1.771, 17.652], [0.244, 8.926, 13.555], [9.703, 5.174, 13.204], [2.134, 9.046, 17.866], [2.374, 0.071, 15.808], [7.63, 9.584, 18.288], [6.784, 9.155, 12.408], [6.21, 9.848, 13.886], [8.765, 2.202, 16.039], [7.468, 1.721, 14.954], [5.722, -0.065, 16.4]]}, "notes_on_the_results": {"known_limit": "Where our DFT code holds a lanthanide's 4f shell in the core, it uses pslibrary's PAW files with an added f projector. That projector was set by agreement with VASP, so a repeat in VASP isn't wholly independent. "}, "run_times": ["melt and quench of 2 cells with the learned potential PET-MAD, 64 runs (167 atoms): 2,354 to 7,652 s each on 4 vCPUs (AMD EPYC, Intel Xeon).", "r²SCAN relaxation in our DFT code, 128 runs (167 atoms): 115 to 1,089 s each on 16 vCPUs (AMD EPYC, Intel Xeon).", "HSE06 single point in our DFT code, 4 runs (167 atoms): 449 to 905 s each on 16 vCPUs (AMD EPYC, Intel Xeon)."]}